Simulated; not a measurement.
{"material": "amorphous Zn₅₉Si₂₁W₂₀ oxide", "nominal_atomic_percent": {"O": 61.69, "Si": 8.05, "W": 7.66, "Zn": 22.61}, "how_its_cells_were_made": "The learned potential PET-MAD-S 1.6 cooled 6 melts of about 101 atoms (starting temperature 2500 to 4100 K) at 56 to 89 K/ps, with its pressure corrected to DFT's, to 45% of their starting temperature, and then to 300 K in a few ps. VASP, in r²SCAN+rVV10 without spin, then relaxed each glass's atoms and volume at 0 K. Springs kept the hot anions from pairing. So fast a quench leaves more disorder than a real glass has, and the composition may really crystallise or unmix.", "cell": "Number 3 of 6. One cell's values scatter about the glass's.", "atoms_in_the_cell": {"O": 59, "Si": 8, "W": 7, "Zn": 22}, "structure": {"method": "A learned potential's quench, last relaxed in r²SCAN+rVV10 by our DFT code.", "cubic_cell_side_angstrom": 10.627, "positions_angstrom": {"O": [[8.82, 2.74, 9.82], [2.61, 9.52, 0.24], [1.9, 7.38, 9.62], [8.13, 4.65, 7.36], [8.44, 9.49, 5.75], [6.12, 6.37, 7.33], [7.39, 7.91, 10.34], [9.56, 1.14, 7.92], [6.88, 5.18, 9.68], [3.12, 0.02, 5.43], [6.95, 3.51, 1.44], [8.37, 0.29, 10.16], [6.7, 1.71, 3.35], [3.24, 9.52, 7.92], [4.1, 3.02, 3.29], [7.25, 9.17, 2.86], [8.95, 7.19, 6.94], [7.93, 4.08, 3.84], [1.73, 1.84, 3.1], [4.65, 8.16, 2.97], [2.28, 6.8, 4.44], [0.96, 6.46, 7.16], [3.2, 4.56, 9.49], [4.54, 1.29, 7.58], [9.75, 5.89, 9.23], [6.66, 6.64, 2.31], [4.09, 8.38, 5.7], [9.12, 2.23, 2.38], [0.31, 9.32, 8.96], [6.98, 1.5, 8.22], [4.53, 5.45, 1.06], [10.31, 4.41, 6.17], [5.76, 0.24, 5.39], [0.52, 2.69, 0.65], [0.75, 3.65, 8.59], [3.82, 0.75, 1.88], [2.44, 1.7, 9.54], [5.15, 9.88, 0.04], [1.38, 5.06, 0.31], [2.78, 3.54, 5.48], [2.55, 6.86, 1.55], [9.22, 5.51, 1.29], [4.46, 7.03, 9.75], [6.67, 7.65, 4.77], [0.23, 10.55, 0.9], [9.31, 7.3, 3.86], [5.19, 2.27, 9.97], [4.55, 5.29, 4.5], [10.62, 7.82, 0.91], [5.46, 2.88, 5.4], [1.15, 8.86, 5.88], [0.27, 1.56, 5.62], [3.1, 3.08, 1.03], [0.67, 4.84, 3.31], [7.89, 1.87, 5.64], [2.14, 9.35, 3.18], [9.89, 10.05, 3.49], [5.82, 9.28, 7.51], [5.65, 3.79, 7.84]], "Si": [[6.22, 7.88, 3.22], [5.58, 2.29, 8.43], [8.4, 1.44, 8.98], [3.16, 2.13, 2.31], [6.44, 1.64, 4.96], [7.66, 2.88, 2.73], [4.22, 3.71, 4.74], [6.68, 5.03, 8.08]], "W": [[2.47, 8.54, 4.76], [1.75, 3.28, 10.05], [9.93, 5.83, 7.48], [0.89, 9.11, 10.6], [2.96, 6.14, 10.5], [4.44, 10.28, 6.7], [8.67, 8.93, 4.05]], "Zn": [[8.3, 4.28, 0.1], [3.93, 0.82, 10.46], [1.33, 4.95, 5.07], [4.64, 8.78, 9.18], [3.95, 9.44, 1.71], [7.03, 9.72, 10.59], [3.89, 6.13, 2.81], [0.52, 6.01, 1.81], [5.15, 6.64, 5.73], [9.32, 0.57, 6.09], [0.18, 3.23, 2.55], [9.57, 1.45, 0.65], [8.28, 5.74, 2.93], [1.57, 8.27, 7.79], [5.14, 3.67, 0.68], [6.1, 6.56, 0.28], [7.22, 8.08, 6.89], [2.06, 1.69, 5.16], [0.9, 0.14, 2.72], [8.51, 3.71, 5.65], [8.99, 7.03, 0.05], [0.17, 2.54, 7.22]]}}, "density": {"method": "The volume that VASP's r²SCAN+rVV10 gave after the learned potential's quench.", "known_error": "It was 4% from the measured density (root mean square) in 45 oxide glasses and dense films.", "g_per_cm3": 5.39}, "thermal_conductivity": {"method": "Calculated by the harmonic theory of Allen and Feldman, in r²SCAN+rVV10 without spin, by our plane-wave PAW DFT code. That relaxed the cell's atoms again at its volume, to 0.003 eV/Å, and found its force constants by perturbation theory, at 500 eV and Γ. They were interpolated to 4×4×4 wavevectors, with the long-ranged forces of the Born charges. A mode's diffusivity sums its couplings to the others by the heat flux, and we gave that sum's delta function a Gaussian's standard deviation of 1.1 meV, which is four spacings of the lower half of the modes. The modes have Bose–Einstein statistics, and the structure is frozen at every temperature. Anharmonicity, the long free paths of sound waves, any electrons' heat and a film's interfaces are left out.", "known_error": "It usually reads low, and it failed its check on films. For about 55 bulk oxide glasses at room temperature, it gave a median 0.8 of the measured value, and 0.65 to 1.1 for eight in ten. About a quarter of those were measured as diffusivities, which we multiplied by our own heat capacities. For 19 oxide and nitride films the median was 0.8 too, but that range was 0.5 to 1.6, and it predicted the changes between one laboratory's films no better than assuming none. In–Zn and In–Ga–Zn oxides read 0.45 to 0.75, and no oxide of Hf or Zr could be checked. Other temperatures are nearly unchecked, and the cold values can be much lower still, as Si₃N₄'s was at 100 K.", "at_300_k_w_per_m_k": 0.607, "along_x_y_and_z_at_300_k_w_per_m_k": [0.619, 0.623, 0.58], "by_temperature_w_per_m_k": {"100 K": 0.367, "150 K": 0.467, "200 K": 0.531, "250 K": 0.575, "300 K": 0.607, "400 K": 0.65, "500 K": 0.675, "600 K": 0.691}}, "dielectric_response": {"method": "Perturbation theory in r²SCAN+rVV10 by our DFT code, on a shifted 2×2×2 mesh, with the ions' part from the harmonic modes at Γ. One soft mode can dominate that part in a cell.", "known_error": "These weren't themselves checked against measurements. In 356 oxide cells both constants were a median 2% above those of a method in VASP, whose static constant erred by about 25% against measured oxides. That one was 1.6 to 1.8 times too high for five of nine films with much La or Zr, and only 0.4 to 0.6 of the four highest measured constants, those of Nb₂O₅, SrTa₂O₆, LaLuO₃ and a bismuth borate.", "electronic_dielectric_constant": 3.57, "static_dielectric_constant": 12.7, "mean_born_charges_e": {"O": -1.91, "Si": 3.36, "W": 5.24, "Zn": 2.23}}, "run_times": ["r²SCAN+rVV10 relaxation, perturbation theory with a field and Allen–Feldman sums in our DFT code (96 atoms): 447 s on 16 vCPUs (AMD EPYC)."]}